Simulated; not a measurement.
{"formula": "CrSi2", "space_group": "P6_222", "property": "relaxed structure and ground state", "method": {"name": "AM05", "program": "VASP 6.6.1", "in_general": "The crystal is relaxed with density functional theory in VASP, a plane-wave PAW code, using AM05, a GGA functional, with spin. DFT starts from a learned potential's guess (PET-MAD or PET-OMat) where that lies near the starting structure, and from the starting structure too where the guess goes far. A few collinear magnetic orders are tried wherever a moment survives, and the relaxation keeps the starting symmetry unless such an order lowers it. All this is at 0 K, for perfectly ordered crystals, without zero-point energy, spin–orbit coupling, a Hubbard U or long-range dispersion forces. VASP gives the energies, forces and stresses, and our own optimiser moves the atoms and the cell, with the stress corrected for the finite cutoff."}, "values": {"volume_Å3_per_atom": 11.52, "density_g_per_cm3": 5.2, "formation_energy_eV_per_atom": -0.533, "band_gap_eV": 0.33, "least_direct_gap_eV": 0.53, "magnetic_order": "none"}, "structure": {"cell": {"a": 4.358, "c": 6.305}, "sites": [["Cr", "3c", 0.5, 0, 0], ["Si", "6i", 0.1664, 0.3328, 0]], "relaxed_in": "AM05", "starting_structure": "a measured one from the Crystallography Open Database", "before_relaxation": {"space_group": "P6_222", "cell": {"a": 4.422, "c": 6.351}, "sites": [["Cr", "3c", 0.5, 0, 0], ["Si", "6i", 0.1667, 0.3334, 0]]}}, "measured": ["Measured at an unlisted temperature: a = 4.422 Å and c = 6.351 Å (Arkiv foer Kemi, Mineralogi och Geologi, A 11, 1, 1934; COD 1010033). Cells that old were often given in kX units, and so may be 0.2% too short. The relaxed volume is 3.6% smaller. In the measured cell, the relaxed fractional coordinates put every atom within 0.01 Å of its measured place."], "notes_on_the_results": {"notes": ["Relaxed CrSi₂: space group P6_222, 9 atoms in the primitive cell, 11.52 Å³ per atom, 5.20 g/cm³", "Neighbours: Cr has 10 Si (4 at 2.45 and 6 at 2.52 Å) and 4 Cr at 3.03 Å. Si has 5 Si (2 at 2.45, 1 at 2.51 and 2 at 2.52 Å) and 5 Cr (2 at 2.45 and 3 at 2.52 Å).", "Formation energy: −0.533 eV per atom, from bcc Cr (space group Im-3m) and Si (space group Fd-3m).", "Magnetism: no moments survive from a start with parallel spins.", "Band gap (AM05): 0.33 eV, indirect, from L to M. The least direct gap is 0.53 eV, at L."]}, "run_times": {"this_calculation": ["VASP, AM05 single point, 3 runs (9 atoms): from 19 s (245 k-points) to 45 s (288 k-points) on 16 vCPUs, summing to 86 s.", "The learned potential PET-OMat, finite-difference Hessian to precondition DFT's relaxation (9 atoms): 10 s on 4 vCPUs (AMD EPYC).", "VASP, AM05 relaxation (9 atoms, 108 k-points, 4 steps): 43 s on 16 vCPUs (Intel Xeon).", "VASP, AM05 single point with band energies (9 atoms, 245 k-points, bands at 131 k-points): 46 s on 16 vCPUs (Intel Xeon).", "Together these used 47 vCPU-minutes."]}}